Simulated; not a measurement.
{"formula": "Ti3PdO", "space_group": "I4/mcm", "property": "magnetic moments under pressure", "method": {"name": "r²SCAN, from cells of slightly less and more volume with the shape and atoms relaxed, at 0 K", "program": "dft", "known_error": "In our tests of r²SCAN on three strongly magnetic metals, the net moment's fall with pressure was within 12% of the measured one in two of them, but three times too small in YFe₂, and in 29 crystals whose d ln m/d ln V was 1 or more, another meta-GGA found no magnetic order in half, and typically differed by a factor of two in the rest."}, "caution": "The crystal's structure or ground state is in some doubt; see the notes after the results.", "values": {"log_moment_slope_with_log_volume": 5.03, "hydrostatic_bulk_modulus_GPa": 173}, "structure": {"cell": {"a": 5.67, "c": 8.5}, "sites": [["Ti", "4a", 0, 0, 0.25], ["Ti", "8h", 0.203, 0.703, 0], ["Pd", "4b", 0, 0.5, 0.25], ["O", "4c", 0, 0, 0]], "relaxed_in": "r²SCAN", "starting_structure": "a calculated one from the Materials Project"}, "ground_state": {"method": "r²SCAN", "program": "dft", "energy_above_hull_meV_per_atom": 20, "magnetic_order": "ferromagnetic", "kind_of_order_is_decided_in_this_method": false}, "notes_on_the_results": {"notes": ["With 2% less and more volume (steps of 0.02 in ln V), and the shape and atoms relaxed, in the same magnetic order, the pressure changes by +3.61 and −3.31 GPa, which is a bulk modulus of 173 GPa. Each 1% of volume changes a by 0.27% and c by 0.46%.", "The integral of the spin density's size, which is 0.29 μB per atom, changes by −10.55% when squeezed and by +9.55% when stretched, so d ln m/d ln V is 5.03. The net moment changes by −0.138 and +0.123 μB per formula unit.", "The remaining notes are on the crystal's structure and ground state.", "The magnetic order is undecided, since the lowest states are too close to rank with confidence. DFT often gives a metal weak moments that the real one lacks, so this one's may not be real."]}, "run_times": {"this_property": ["r²SCAN relaxation in a fixed cell, 7 runs (10 atoms, 576 k-points, spin-polarised): from 12 s (1 step) to 30 s (2 steps) on 16 vCPUs (AMD EPYC), summing to 2.2 min."]}}